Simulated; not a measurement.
{"material": "amorphous In₄₄Zn₃₉Sn₁₇ oxide", "family": "amorphous oxide semiconductors", "design": {"base": "In", "second": "Zn", "second_percent": 39, "third": "Sn", "third_percent": 17, "fourth": null, "fourth_percent": 0}, "nominal_atomic_percent": {"In": 18.41, "O": 58.16, "Sn": 7.11, "Zn": 16.32}, "method": "One cell of this glass, which learned potentials quenched from the melt and DFT then relaxed. One cell's values scatter about the glass's. Springs kept the hot anions from pairing. So fast a quench leaves more disorder than a real glass has, and the composition may really crystallise or unmix. VASP then calculated the cells in r²SCAN+rVV10 at one k-point, without spin. A cell counts as relaxed if no force is over 0.15 eV/Å. A learned potential proposes how the ions follow a strain or a field, and directions in which it slides are pinned. That can leave one cell's modulus a fifth too high. The moduli are Voigt's averages, an upper bound. Neighbours are counted within 1.32 times the cation's usual distance to its three nearest anions, and their means are over the cations. The mean bond length averages each kind of bond's median. The formation energy is from the elements' crystals and molecules, whose runs had their own cutoff and k-meshes, with no correction. The electrons' responses are plain r²SCAN's. The spectrum is of independent electrons on a finer mesh, with the empty bands raised by HSE06's shift. Tauc's line is fitted where α is 30,000 to 200,000 per cm, and no gap is given where it ends well below the cells' lowest transitions. The index is at 633 nm, from ε∞ in a finite field, with that spectrum's dispersion.", "check_against_measurements": {"summary": "Against measurements on dense films and bulk glasses of oxides and oxynitrides, this method's mean error, and its root-mean-square error in a change, were: density 1% low and 5% (45 cases); Young's modulus 18% low and 21% (29 cases); index 1% high and 3% (34 cases); dielectric constant κ 3% low and 37% (76 cases); Tauc gap 13% low and 23% (31 cases, and 1 with no value). Over amorphous materials of all sorts, they were 1% high and 2% for 50 bond lengths, and 1% high and 13% for 53 coordination numbers. No formation energy or thermal conductivity was compared.", "properties": {"density": {"bar": "met", "least_change_taken_as_resolved": "12%"}, "Young's modulus": {"bar": "missed, with an error in a change of 21% (23% among films), against a bar of 11% and 64% for predicting no change", "least_change_taken_as_resolved": "26%"}, "refractive index": {"bar": "missed, with an error in a change of 4.1% among films, against a bar of 3.5% and 19% for predicting no change", "least_change_taken_as_resolved": "7%"}, "dielectric constant κ": {"bar": "missed, with an error in a change of 37% (45% among films), against a bar of 15% and 90% for predicting no change", "least_change_taken_as_resolved": "57%"}, "mean bond length": {"bar": "missed, with an error in a change of 2.7% among films, against a bar of 2% and 22% for predicting no change", "least_change_taken_as_resolved": "4%"}, "mean coordination number": {"bar": "missed, with an error in a change of 13% (15% among films), against a bar of 10% and 69% for predicting no change", "least_change_taken_as_resolved": "17%"}}}, "atoms_in_the_cell": {"In": 18, "O": 57, "Sn": 7, "Zn": 16}, "density_g_per_cm3": 6.431, "youngs_modulus_gpa": 115.499, "mean_coordination": 5.146, "mean_bond_length_angstrom": 2.093, "formation_energy_ev_per_atom": -1.714, "bulk_modulus_gpa": 114.14, "shear_modulus_gpa": 43.377, "failures": [], "structure_from_the_learned_potential": {"cubic_cell_side_angstrom": 10.787, "positions_angstrom": {"In": [[7.579, 0.768, 7.218], [10.588, 1.256, 1.123], [4.016, 1.115, 7.503], [7.032, 4.165, 2.793], [3.066, 4.145, 8.361], [0.507, 6.822, 8.486], [10.19, 5.815, 0.695], [2.977, 10.686, 4.252], [1.46, 5.263, 5.579], [0.905, 2.118, 6.047], [2.246, 3.271, 2.651], [6.272, 3.566, 7.946], [0.827, 8.902, 0.949], [6.415, 9.022, 4.146], [9.256, 7.099, 3.681], [1.999, 7.248, 3.349], [5.083, 1.434, 2.222], [5.473, 9.059, 7.112]], "O": [[9.919, 5.11, 9.392], [9.763, 2.533, 10.531], [7.875, 2.365, 8.528], [0.093, 1.496, 7.88], [7.766, 0.223, 10.76], [5.074, 7.772, 5.372], [9.446, 2.129, 2.609], [3.687, 10.186, 6.205], [1.716, 7.41, 5.352], [4.429, 0.622, 0.47], [10.728, 3.893, 6.952], [5.587, 4.852, 4.4], [7.119, 9.772, 6.048], [8.806, 5.329, 2.278], [0.936, 6.996, 10.527], [0.984, 0.227, 5.137], [8.906, 1.364, 5.684], [6.125, 8.928, 0.638], [7.66, 7.125, 5.093], [10.344, 5.571, 4.672], [2.831, 2.72, 6.737], [8.385, 3.761, 4.416], [9.724, 8.865, 4.798], [2.637, 5.182, 3.812], [9.949, 10.072, 1.926], [2.853, 8.816, 0.26], [7.301, 10.708, 3.133], [0.261, 10.447, 10.461], [1.796, 1.564, 1.466], [3.929, 8.106, 8.155], [9.362, 10.035, 7.614], [0.119, 7.327, 2.265], [1.296, 8.784, 8.089], [7.714, 8.07, 2.553], [1.706, 3.225, 9.644], [5.722, 10.766, 8.354], [3.633, 7.113, 2.072], [3.886, 5.554, 10.034], [6.595, 7.316, 7.875], [4.698, 10.019, 3.188], [4.078, 3.638, 1.699], [7.606, 5.01, 7.038], [6.589, 5.042, 9.571], [6.612, 2.936, 0.912], [0.882, 3.255, 4.346], [0.56, 4.375, 1.786], [4.64, 2.987, 9.293], [8.51, 7.031, 10.61], [1.832, 9.399, 2.927], [5.697, 2.073, 6.543], [4.851, 5.098, 7.199], [2.533, 0.392, 8.881], [6.282, 2.355, 3.582], [9.462, 7.076, 7.617], [5.94, 5.57, 1.566], [3.572, 1.888, 3.834], [1.962, 5.715, 7.56]], "Sn": [[5.225, 4.208, 0.133], [8.106, 6.186, 8.806], [6.132, 6.106, 5.915], [7.939, 9.804, 1.508], [0.33, 10.46, 8.529], [10.629, 3.245, 8.916], [10.06, 3.947, 3.283]], "Zn": [[4.929, 6.498, 8.673], [0.104, 9.841, 3.649], [7.874, 2.159, 10.474], [9.145, 4.528, 6.019], [8.612, 8.372, 6.467], [9.872, 10.554, 5.757], [2.739, 1.54, 10.536], [4.304, 9.073, 1.539], [2.693, 8.401, 6.581], [3.019, 9.361, 9.268], [4.955, 2.91, 4.935], [6.928, 7.088, 0.958], [2.874, 6.796, 0.276], [4.39, 5.503, 2.923], [8.074, 1.567, 3.97], [5.884, 10.584, 10.262]]}}, "structure_relaxed_by_dft": {"cubic_cell_side_angstrom": 10.783, "positions_angstrom": {"In": [[7.561, 0.774, 7.211], [10.579, 1.253, 1.121], [4.021, 1.141, 7.526], [7.024, 4.164, 2.797], [3.077, 4.166, 8.364], [0.504, 6.838, 8.483], [10.191, 5.814, 0.693], [2.969, 10.66, 4.265], [1.455, 5.278, 5.6], [0.917, 2.12, 6.036], [2.269, 3.243, 2.655], [6.284, 3.58, 7.949], [0.838, 8.9, 0.953], [6.421, 8.999, 4.124], [9.249, 7.088, 3.675], [1.996, 7.231, 3.351], [5.233, 1.23, 2.319], [5.459, 9.064, 7.094]], "O": [[9.887, 5.112, 9.391], [9.768, 2.517, 10.511], [7.889, 2.375, 8.516], [0.104, 1.5, 7.866], [7.781, 0.211, 10.701], [5.059, 7.765, 5.372], [9.407, 2.143, 2.576], [3.681, 10.198, 6.227], [1.703, 7.425, 5.354], [4.468, 0.597, 0.53], [10.743, 3.913, 6.932], [5.574, 4.85, 4.402], [7.096, 9.782, 6.004], [8.8, 5.336, 2.263], [0.929, 6.995, 10.524], [0.982, 0.207, 5.145], [8.895, 1.348, 5.678], [6.121, 8.908, 0.612], [7.641, 7.12, 5.073], [10.355, 5.568, 4.655], [2.845, 2.744, 6.715], [8.393, 3.769, 4.41], [9.689, 8.866, 4.793], [2.62, 5.171, 3.847], [9.929, 10.072, 1.936], [2.847, 8.804, 0.255], [7.184, 10.76, 2.996], [0.236, 10.43, 10.461], [1.793, 1.547, 1.467], [3.933, 8.11, 8.16], [9.318, 10.038, 7.644], [0.118, 7.324, 2.27], [1.29, 8.799, 8.089], [7.713, 8.089, 2.554], [1.7, 3.244, 9.622], [5.734, 10.763, 8.336], [3.624, 7.099, 2.07], [3.893, 5.544, 10.025], [6.6, 7.345, 7.879], [4.679, 9.942, 3.22], [4.039, 3.75, 1.703], [7.604, 5.026, 7.041], [6.595, 5.049, 9.578], [6.613, 2.924, 0.925], [0.869, 3.193, 4.302], [0.57, 4.367, 1.773], [4.639, 2.968, 9.296], [8.523, 7.083, 10.602], [1.834, 9.39, 2.926], [5.698, 2.084, 6.555], [4.854, 5.105, 7.217], [2.555, 0.415, 8.901], [6.292, 2.373, 3.619], [9.457, 7.087, 7.607], [5.959, 5.567, 1.563], [3.601, 1.843, 3.811], [1.976, 5.745, 7.569]], "Sn": [[5.226, 4.196, 0.148], [8.102, 6.208, 8.808], [6.115, 6.101, 5.908], [7.949, 9.783, 1.45], [0.306, 10.462, 8.531], [10.62, 3.255, 8.901], [10.062, 3.944, 3.268]], "Zn": [[4.937, 6.518, 8.694], [0.103, 9.828, 3.651], [7.872, 2.168, 10.473], [9.139, 4.543, 6.015], [8.579, 8.371, 6.466], [9.878, 10.535, 5.782], [2.782, 1.517, 10.57], [4.299, 9.044, 1.525], [2.69, 8.396, 6.59], [3.011, 9.366, 9.262], [4.925, 2.909, 4.942], [6.924, 7.075, 0.953], [2.869, 6.773, 0.272], [4.375, 5.483, 2.911], [8.076, 1.57, 3.967], [5.879, 10.575, 10.237]]}}, "run_times": ["melt and quench on the learned potential PET-MAD-S 1.6 (with VASP's single points, to correct its pressure), 6 runs (98 atoms): 3,540 to 5,725 s each on 16 vCPUs (AMD EPYC, Intel Xeon).", "r²SCAN+rVV10 relaxation in VASP, 6 runs (98 atoms): 838 to 4,092 s each on 16 vCPUs (AMD EPYC, Intel Xeon).", "r²SCAN response to a field in VASP, 4 runs (98 atoms): 2,021 to 4,190 s each on 16 vCPUs (AMD EPYC, Intel Xeon).", "r²SCAN+rVV10 force constants in VASP, 4 runs (98 atoms): 1,300 to 1,915 s each on 16 vCPUs (AMD EPYC, Intel Xeon).", "r²SCAN+rVV10 elastic constants in VASP, 6 runs (98 atoms): 2,697 to 4,241 s each on 16 vCPUs (AMD EPYC).", "HSE06 levels in VASP, 4 runs (98 atoms): 195 to 391 s each on 16 vCPUs (AMD EPYC, Intel Xeon).", "r²SCAN optical spectrum in VASP, 4 runs (98 atoms): 1,782 to 2,065 s each on 16 vCPUs (AMD EPYC)."]}